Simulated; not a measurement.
{"molecule": "Mn(NH2)(CO)3", "what": "The cross section and rate for the ionisation of amidotricarbonylmanganese by electrons, with its polarisability, in the gas", "formula": "C3H2MnNO3", "ligands": {"NH2": "amido", "CO": "carbonyl"}, "about": "Each species is calculated as one molecule in vacuum, in its lowest form found. Molecules are chosen to fill series, and some have never been made.", "series": ["The ions of Mn(CO)3X, in the gas"], "method": {"structure": "The lowest form found of the neutral, a singlet, from starts that the learned potential OrbMol-v2 proposed. It was relaxed in ωB97X-D3(BJ), in PySCF.", "cross_section": "The binary-encounter-Bethe (BEB) model of Kim and Rudd (Phys. Rev. A 50, 3954), a formula with no fitted constant, on the binding and kinetic energies of Hartree–Fock orbitals from PySCF 2.15.1. Those are in def2-TZVP. The level with the largest share (80%) of the orbital that ωB97X-D3(BJ)'s ion lacks is moved to ωB97M-V's vertical ionisation energy, as is any that lies above that, and the others keep Hartree–Fock's energies, which are often too deep. The rates depend strongly on those levels, so they're rougher than the peak. It's the total over all the ions that a collision gives, but leaves out excitation followed by autoionisation. Orbitals of like energies are listed together. Atoms beyond Ne have that basis uncontracted, and SBKJC core potentials, after Huo and Kim (Chem. Phys. Lett. 319, 576). Ionisation from those cores is left out.", "on_G₀W₀'s_levels": "The same sum, on ωB97X-D3(BJ)'s orbitals in that basis, with their binding energies from PySCF's G₀W₀ (density-fitted, by analytic continuation), and with no level moved. Each estimates a band of the photoelectron spectrum, without spin–orbit coupling, though beyond about 20 eV a real band often breaks up into satellites. Levels that DFT puts deeper than 40 eV only keep DFT's energies, and are marked so. A level's make-up is Löwdin's, in the free atoms' orbitals.", "dipole_and_polarisability": "ωB97M-V without its VV10 term, in PySCF, with all electrons in x2c-TZVPPall and diffuse functions. The polarisability is the electronic part alone, from the dipole in small static fields."}, "checks_against_measurements": ["On 1 measured peak cross section of a transition metal's compound, BEB on Hartree–Fock's levels is off by 0.30 Å² (2.0%), but that is too few to judge. BEB on G₀W₀'s levels is off by 9.7%.", "The rates, and the cross sections away from the peak, aren't checked.", "On 23 measured first photoelectron bands of transition metals' compounds (mostly closed shells), G₀W₀ is off by a mean of 0.25 eV (2.6%) and at most 0.7 eV, which passes the limit of 5% that was set beforehand. Their deeper levels aren't checked.", "On 16 measured polarisabilities (of hydrides, halides, three metallocenes and OsO4), ωB97M-V is off by a mean of 0.31 Å³ (3.6%), which passes the limit of 6% that was set beforehand, as do its trends. It had no case like this one, so this counts as unchecked."], "vertical_ionisation_energy_eV": {"ωB97M-V": 8.23, "PBE0-D3(BJ)": 8.33, "r²SCAN-D4": 8.47, "B2GP-PLYP-D3(BJ)": 9.0, "CCSD(T)": 8.46}, "Hartree–Fock_orbitals_[binding_eV,kinetic_eV,electrons]": [[9.6, 96.8, 2, "moved to the ionisation energy"], [10.1, 41.9, 2], [11.8, 136.9, 4], [14.5, 61.8, 2], [16.4, 48.8, 2], [16.6, 57.1, 2], [16.9, 49.2, 2], [17.5, 53.8, 6], [17.9, 52.4, 6], [19.3, 52.0, 2], [21.9, 71.1, 4], [22.7, 60.4, 2], [29.3, 50.3, 2], [41.2, 77.6, 6], [67.6, 93.3, 6], [105.4, 51.0, 2], [309.7, 436.2, 6], [422.0, 601.9, 2], [562.2, 794.4, 6]], "BEB_cross_section_Å²": {"10 eV": 0.166, "12 eV": 0.576, "15 eV": 1.35, "20 eV": 3.19, "30 eV": 7.23, "50 eV": 11.3, "70 eV": 12.8, "100 eV": 13.3, "200 eV": 11.6, "500 eV": 7.44, "1000 eV": 4.68}, "its_peak": {"eV": 98, "Å²": 13.3}, "BEB_rate_coefficient_for_Maxwellian_electrons_m³_per_s": {"kT = 2 eV": {"value": 3e-16, "with_the_methods'_highest_and_lowest_ionisation_energies": [2.3e-16, 3e-16]}, "kT = 3 eV": {"value": 2.1e-15, "with_the_methods'_highest_and_lowest_ionisation_energies": [1.8e-15, 2.1e-15]}, "kT = 5 eV": {"value": 1.3e-14, "with_the_methods'_highest_and_lowest_ionisation_energies": [1.2e-14, 1.3e-14]}, "kT = 10 eV": {"value": 7.3e-14, "with_the_methods'_highest_and_lowest_ionisation_energies": [7e-14, 7.3e-14]}}, "on_G₀W₀'s_levels": {"G₀W₀_levels_[binding_eV,kinetic_eV,electrons,make-up]": [[8.3, 105.0, 2, "55% Mn 3d"], [8.7, 115.5, 2, "65% Mn 3d"], [8.7, 129.8, 2, "75% Mn 3d"], [9.7, 61.4, 2, "71% N 2p, 23% Mn 3d"], [13.1, 63.0, 2, "61% N 2p"], [14.6, 65.2, 4, "29% O 2p, 27% C 2s"], [15.6, 54.5, 6, "63% O 2p, 25% C 2p"], [16.0, 51.6, 6, "53% O 2p, 30% C 2p"], [16.2, 45.8, 2, "32% N 2p, 25% O 2p"], [16.6, 55.0, 2, "47% O 2p, 26% C 2p"], [18.8, 71.6, 4, "54% O 2p, 20% O 2s"], [19.4, 57.5, 2, "31% C 2s, 29% O 2p"], [25.9, 51.5, 2, "63% N 2s, 30% H 1s"], [34.7, 78.7, 6, "57% O 2s"], [58.6, 93.1, 6, "98% Mn 3p", "DFT's"], [91.2, 50.8, 2, "95% Mn 3s", "DFT's"], [282.9, 435.4, 6, "99% C 1s", "DFT's"], [391.7, 601.4, 2, "100% N 1s", "DFT's"], [525.1, 793.7, 6, "100% O 1s", "DFT's"]], "BEB_cross_section_Å²": {"10 eV": 0.344, "12 eV": 0.984, "15 eV": 1.95, "20 eV": 4.72, "30 eV": 9.49, "50 eV": 14.0, "70 eV": 15.6, "100 eV": 16.0, "200 eV": 13.8, "500 eV": 8.74, "1000 eV": 5.47}, "its_peak": {"eV": 93, "Å²": 16.0}, "BEB_rate_coefficient_for_Maxwellian_electrons_m³_per_s": {"kT = 2 eV": 4.8e-16, "kT = 3 eV": 3.2e-15, "kT = 5 eV": 1.9e-14, "kT = 10 eV": 9.7e-14}, "agreement": "Its first level, at 8.29 eV, is 1% above ωB97M-V's vertical ionisation energy. Its peak is 20% above that on Hartree–Fock's levels, and its rate at kT = 3 eV is 53% above theirs."}, "in_ωB97M-V": {"dipole_moment_D": 2.05, "mean_polarisability_Å³": 12.8}, "atoms_in_ωB97X-D3(BJ)_Å": "Mn 0.000 0.000 0.000; N 0.577 -1.420 -0.966; H 0.739 -2.385 -0.717; H 0.802 -1.308 -1.952; C -1.610 0.829 0.153; O -2.648 1.296 0.238; C 0.851 1.405 0.779; O 1.435 2.250 1.275; C -0.220 -0.786 1.589; O -0.352 -1.306 2.595", "run_times": ["ωB97X-D3(BJ) relaxations of a neutral species, with its vibrations, and its single points in four functionals and with spin–orbit coupling, and its ions at that structure, its Hartree–Fock orbitals and its dipole in small fields, in PySCF (10 atoms): 1,508 s on 8 vCPUs (AMD EPYC).", "ωB97X-D3(BJ) single points of a neutral and its cation, with the neutral's Hartree–Fock orbitals and G0W0 levels, in PySCF (10 atoms): 122 s on 8 vCPUs (AMD EPYC)."]}